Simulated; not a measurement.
{"formula": "Y2VB6", "space_group": "P6/mmm", "property": "relaxed structure and formation energy", "method": {"name": "r²SCAN", "program": "dft", "known_error": "On magnetic metals in our tests, it missed measured formation enthalpies by 0.08 eV per atom and volumes by 2% on average. Its competing phases and elements may have used any of our builds. Put on one zero, their energies agreed within 0.13 meV per atom in nine of ten, but about one magnetic run in fifty ended in another state."}, "notes": ["A learned potential took the relaxation's first steps, and DFT finished it. No distortion of lower symmetry was looked for, except any that an order of spins or orbitals brings, so the crystal may be unstable against one.", "The hull is built from a list of measured and predicted phases of these elements, in the same method. Most of those were relaxed by a learned potential and then loosely by DFT, which in a few left the potential's cell as it was.", "In our tests the cohesive energies of 22 transition metals missed by 0.4 eV per atom on average, and a compound carries its elements' errors in proportion.", "The states at the Fermi level are averaged over about 0.1 eV.", "The formation energy is relative to hcp Y (ferromagnetic in r²SCAN, unlike the real metal; the moments lower that metal by about 40 meV per Y atom), bcc V and α-rhombohedral B.", "Our list of phases has no other structure of this formula, so none was compared.", "r²SCAN can give a metal moments that are too large, or that the real one lacks, and can choose the wrong order."], "values": {"formation_energy_eV_per_atom": -0.618, "energy_above_hull_meV_per_atom": 105, "cohesive_energy_eV_per_atom": 6.18, "band_gap_eV": 0.0, "states_at_fermi_level_per_eV_per_atom": 0.19, "unenhanced_sommerfeld_coefficient_mJ_per_K2_per_mol_of_atoms": 0.46, "density_g_per_cm3": 5.07, "volume_Å3_per_atom": 10.68, "magnetic_order": "antiferromagnetic", "kind_of_order_is_decided_in_this_method": true, "net_moment_μB_per_formula_unit": 0.0, "dimensions_of_bonding": 3, "is_polar": false, "nearest_neighbours_Å": {"B–B": 1.75, "V–B": 2.52, "Y–B": 2.62}, "neighbours": {"Y": "12 B at 2.62 Å, 5 Y (3 at 3.19 and 2 at 3.63 Å) and 3 V at 3.19 Å", "V": "12 B at 2.52 Å and 6 Y at 3.19 Å", "B": "3 B (2 at 1.75 and 1 at 2.04 Å, the nearest two 120° apart), 2 V at 2.52 Å and 4 Y at 2.62 Å"}, "shortest_distances_of_other_pairs_Å": {"V–V": 3.63}, "lowest_mixture_of_other_formulas": [{"formula": "Y2B5", "space_group": "P2_1/c", "share_of_atoms": 0.778, "formation_energy_eV_per_atom": -0.668, "structure_is_by_analogy": true}, {"formula": "VB", "space_group": "Cmcm", "share_of_atoms": 0.222, "formation_energy_eV_per_atom": -0.917, "structure_is_from": "the Materials Project"}], "energy_above_that_mixture_meV_per_atom": 105}, "structure": {"cell": {"a": 5.533, "c": 3.626}, "sites": [["Y", "2c", "1/3", "2/3", 0], ["V", "1a", 0, 0, 0], ["B", "6k", 0.3156, 0, 0.5]], "relaxed_in": "r²SCAN", "before_relaxation": {"source": "a guess, made by putting other elements into a known structure and scaling its cell", "space_group": "P6/mmm", "cell": {"a": 5.546, "c": 3.489}, "sites": [["Y", "2c", "1/3", "2/3", 0], ["V", "1a", 0, 0, 0], ["B", "6k", 0.3265, 0, 0.5]]}}, "notes_on_the_results": {"notes": ["Its electrons could fill whole bands, but these overlap the next by at least 1.16 eV."]}, "run_times": {"relaxation_and_ground_state": ["The learned potential PET-OMat, first guess at the structure, which DFT may not use (9 atoms): 7 s on 4 vCPUs (AMD EPYC).", "r²SCAN single point, 8 runs: from 6 s (9 atoms, 490 k-points, light settings) to 21 s (9 atoms, 1,134 k-points, spin-polarised) on 4 vCPUs (AMD EPYC), summing to 87 s.", "r²SCAN single point, 5 runs (spin-polarised): from 8 s (18 atoms, 240 k-points, light settings) to 33 s (36 atoms, 144 k-points, light settings) on 16 vCPUs (AMD EPYC), summing to 73 s.", "r²SCAN relaxation, 4 runs (spin-polarised): from 9 s to 11 s (both of those: 9 atoms, 539 k-points, 6 steps) on 16 vCPUs (AMD EPYC), summing to 40 s.", "r²SCAN single point with band energies (18 atoms, 567 k-points, bands at 109 k-points, spin-polarised): 15 s on 16 vCPUs (AMD EPYC).", "Together these used 40 vCPU-minutes."]}}